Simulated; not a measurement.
{"fragment": "N2O", "formula": "N2O", "covered_by": "acac*, 4 in the cell, or 2.3 a nm²", "abbreviations": {"acac": "acetylacetonate, C5H7O2"}, "face": "Mo(110)", "about": "Part of a network of reactions for the thermal atomic layer deposition of Mo on itself. The slab was cut from the crystal at rev-vdW-DF2's lattice (a = 3.149 Å), and is 6.7 Å thick, with its lowest 50% of atoms held. In rev-vdW-DF2's tests of this slab with Cl, CO and an adatom, a finer k-mesh than the energies' moved an energy of adsorption by up to 0.03 eV (1.5%), a wider cell (where the site was the same) by 0.02 eV (0.8%), and more held layers by 0.02 eV (0.9%), where the percentages are of those energies' mean size. ", "method": "Plane-wave PAW DFT in our DFT code. rev-vdW-DF2 made the structures and vibrations, from starts that learned potentials proposed, and r²SCAN+rVV10, optB88-vdW and RPBE are single points on those structures. optB88-vdW is close kin to rev-vdW-DF2, so their agreement shows little. RPBE has no dispersion, so it binds large fragments too weakly, to the slab and to each other. A star marks what is adsorbed. Energies are electronic, with no zero-point energy unless they say so. PET-MAD ran with D3 dispersion. The slab is Mo100, with its lowest 50 atoms held, in a cell of 1.75 nm² by 25 Å, with a dipole correction. Its k-mesh is 2×2 shifted for structures and 3×3 for energies, which are extrapolated from a Gaussian smearing of 0.2 eV. Each energy had a search for lower electronic states. rev-vdW-DF2's also tested for a magnet, and the other methods have spin only where it found one. In a bond or a structure the slab's atoms are marked (s) and the layer's (l), and z is from the slab's highest atom under the layer alone. Atoms count as bonded within 1.22 times the sum of their covalent radii plus 0.1 Å, and hollows of different stacking aren't told apart. Wavenumbers are with the slab held still, so by the reduced mass the stretch of a bond to one of its atoms is too low, by up to about half where that atom is much the lighter. The layer is held still too, so the stretch of a heavy atom's bond to one of its light atoms can be several times too low. The layer's copies are spectators, and whatever the equation names is added to them. Every structure has that same count, which stay whole on the slab but are arranged anew, and its energy is taken against the layer alone, as its own search arranged it, which needn't be the lowest way. What is added can squeeze the spectators into the rest of a small cell, which can cost more than on a wide face at this coverage. Only a metal atom that is added, bare or in a complex, may bond to spectators, and not if one of its ligands is their like. Any other bond to one counts as another species, and so as another step. Whether such a layer would form, or last at a process's temperature, isn't tested here.", "the_layer_alone_in_rev-vdW-DF2": {"copies_by_their_bonds": {"C to 1 Mo (×2); C to 2 Mo; O to 2 Mo (×2)": 3, "C to 2 Mo (×3); O to 2 Mo; O to 3 Mo": 1}}, "known_errors": ["Against 9 binding energies of H, O and small molecules on Ru, Rh and Ir, derived from measurements, the mean absolute error was 0.33 eV (29% of the mean size) in rev-vdW-DF2, 0.49 (43%) in r²SCAN+rVV10, 0.33 (29%) in optB88-vdW and 0.29 (25%) in RPBE. In rev-vdW-DF2, all of them were too strong. RPBE's error is mostly that of NH₃ and two alkanes, which it binds too weakly or not at all. In rev-vdW-DF2, 7 differences between them of over 0.2 eV (0.61 on average) were 25% off, and 100% had the right sign. So rev-vdW-DF2 missed our pass mark (0.2 eV and 25%, with differences under 50% off and 85% right in sign). Trends between faces are barely tested. No measured case had a halogen, a precursor or a large ligand, or was on Mo or a compound.", "That check is of clean faces. Among spectators only two values were checked, water's binding among O on Ru and CO's barrier to burning among O on Rh (with 0.44 of a layer, against the measured 0.5), and the mean absolute error was 0.18 eV (20% of the mean size) in rev-vdW-DF2, 0.33 (37%) in r²SCAN+rVV10, 0.18 (21%) in optB88-vdW and 0.27 (30%) in RPBE. These are too few for a pass.", "A lower arrangement may exist. A fragment that is no step's reactant has seldom had such a start.", "Of 161 random states and tops on covered faces, a search twice as long from another seed found one lower by over 0.1 eV for 29 (18%), by 1.12 eV at most, and only a higher one for 25. It found one for 1 of the 2 that had none.", "In 14 random cases with no spin in the narrower cells, VASP's r²SCAN+rVV10 gave the saddles' heights over their two ends within 0.008 eV of this program's on average (1.0% of their mean size), and 0.04 eV at worst."], "search": "The learned potential PET-MAD relaxed 56 starts, and then 48 changes to the lowest. The starts brought the free molecule down onto the layer or into a hole in it, or took its poses from the clean face, so a lower form may lie behind a barrier. Some were set aside, as it broke up (10 starts). Another learned potential relaxed the lowest again. DFT relaxed 5 of the proposed structures.", "reaction": "N2O(g) → N2O*", "its_energy_eV": {"covered": {"rev-vdW-DF2": -2.82, "r²SCAN+rVV10": -3.08, "optB88-vdW": -2.92, "RPBE": -1.52, "range": "1.56 eV, 60% of their mean size (0.26 eV without RPBE)", "signs": "agree"}}, "entrance": "PET-MAD pressed the molecule through the layer onto the slab and lifted it off in several ways, and DFT relaxed only the highest point of the lowest one or two, with the height of its centre held and springs that keep its bonds from stretching far, which can raise it. A point whose layer then moved by over 0.8 Å is passed over, so the easiest way in may be lower. It lay 5.5 Å from the slab, and at -0.10 eV against the free molecule in rev-vdW-DF2. So no clear barrier over the gas was seen, but the potential may hide one further in. The layer moved by up to 0.4 Å in that relaxation, so a point further in may lie higher.", "in_rev-vdW-DF2": {"bonded": "N to 3 Mo; N to 1 Mo; O to 1 Mo", "bonds_to_the_slab_Å": {"N1–Mo(s)": [2.07, 2.09, 2.16], "N2–Mo(s)": [2.2], "O3–Mo(s)": [1.98]}, "own_bonds_Å": {"N1–N2": 1.35, "N2–O3": 1.49}, "bader_charge_e": -1.68, "bader_charges_e": {"N1": -0.81, "N2": -0.14, "O3": -0.72}, "work_function_eV": {"the_layer_alone": 3.74, "with_it": 3.84}, "wavenumbers_cm-1": "144 225 313 405 419 463 548 687 992", "to_the_nearest_spectators_Å": ["O3–H(l) 2.56", "O3–H(l) 2.68", "N1–O(l) 2.93"], "structure_Å": "N1 0.00 0.00 1.23; N2 1.13 0.20 1.94; O3 1.85 -1.10 1.92; Mo(s) 1.36 1.02 -0.09; Mo(s) -0.41 -1.53 -0.10; Mo(s) -1.37 1.10 0.09; Mo(s) 2.40 -1.54 0.08; H(l) 1.62 -3.40 3.01; H(l) 3.69 0.19 3.38; O(l) -2.70 1.03 1.68"}, "notes": ["On the clean face it relaxed to N2* + O*.", "Some of the clean face's values are from a cell of another width."], "doubts": ["Some of these results are doubtful; see the notes after them."], "notes_on_the_results": {"doubts": ["In rev-vdW-DF2 3 of 5 starts of N2O* didn't stay as they were. The lowest of those became N2* + O*, 2.20 eV below the given state, which may be short-lived.", "On PET-MAD 10 of 56 starts of N2O* broke up, so it may split where it reaches the slab, as most of those starts put it in a ready hole in the layer. Its state is only the lowest that stayed whole."]}, "run_times": ["a search for a fragment's layers with the learned potential PET-MAD (212 atoms): 4,289 s on 16 vCPUs (AMD EPYC).", "anneals by molecular dynamics, and relaxations with a learned potential, and not DFT (156 atoms): 136 s on one shared H100.", "relaxations with a learned potential, and not DFT, 2 runs (156 to 159 atoms): 3 s each on one shared H100.", "rev-vdW-DF2 relaxation of a slab in our DFT code, 10 runs (156 to 159 atoms): 382 to 1,523 s each on 16 vCPUs (AMD EPYC, Intel Xeon).", "a run of our DFT code that needed more memory, 4 runs (156 to 159 atoms): 286 to 345 s each on 16 vCPUs (AMD EPYC, Intel Xeon).", "rev-vdW-DF2 single point on a slab in our DFT code, with a search for lower electronic states, 4 runs (156 to 159 atoms): 294 to 485 s each on 32 vCPUs (AMD EPYC).", "a search for a fragment's poses with the learned potential PET-MAD (103 atoms): 1,418 s on 16 vCPUs (Intel Xeon).", "a search for a fragment's poses among spectators with the learned potential PET-MAD (159 atoms): 1,578 s on 16 vCPUs (AMD EPYC).", "r²SCAN+rVV10 single point on a slab in our DFT code, with a search for lower electronic states, 4 runs (156 to 159 atoms): 420 to 1,039 s each on 16 vCPUs (AMD EPYC, Intel Xeon).", "optB88-vdW single point on a slab in our DFT code, with a search for lower electronic states, 4 runs (156 to 159 atoms): 144 to 613 s each on 16 vCPUs (AMD EPYC, Intel Xeon).", "RPBE single point on a slab in our DFT code, with a search for lower electronic states, 4 runs (156 to 159 atoms): 98 to 279 s each on 16 vCPUs (AMD EPYC, Intel Xeon).", "rev-vdW-DF2 single point on a slab in our DFT code, with a search for lower electronic states, 2 runs (156 atoms): 78 to 88 s each on 16 vCPUs (AMD EPYC).", "rev-vdW-DF2 force constants of an adsorbate by finite differences in our DFT code (159 atoms): 1,285 s on 16 vCPUs (AMD EPYC).", "rev-vdW-DF2 relaxation with a molecule's height held in our DFT code, with the learned potential PET-MAD choosing the steps, 2 runs (159 atoms): 655 to 787 s each on 16 vCPUs (AMD EPYC, Intel Xeon)."]}